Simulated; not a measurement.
{"formula": "Ra2ZnGe2O7", "space_group": "P-42_1m", "property": "electric field gradients and quadrupole couplings", "method": {"name": "r²SCAN", "program": "dft", "known_error": "In our tests on 74 crystals, 83 quadrupole couplings of various elements lay typically 10% from the measured ones, and within 25% four times in five, though small ones can be far off."}, "notes": ["The gradients are for atoms at rest. Vzz is the tensor's principal value of largest size. A coupling is the size of eQVzz/h, for the isotope's tabulated quadrupole moment Q (Stone, IAEA, INDC(NDS)-0833, 2021). A site's number counts its element's sites in the structure's order.", "We haven't compared a gradient at Ra with measurement, so the known error doesn't cover it.", "The values leave out spin–orbit coupling.", "The remaining notes are on the crystal's structure and ground state.", "Nearly all the compounds of Ra from which the hull is built are copies of like elements' compounds, so a missing competing phase is likelier than usual.", "The gap in r²SCAN is typically 20 to 30% too narrow, by our tests."], "structure": {"cell": {"a": 8.456, "c": 5.719}, "sites": [["Ra", "4e", 0.1653, 0.6653, 0.4919], ["Zn", "2a", 0, 0, 0], ["Ge", "4e", 0.3594, 0.8594, 0.0354], ["O", "2c", 0, 0.5, 0.8511], ["O", "4e", 0.3613, 0.8613, 0.734], ["O", "8f", 0.079, 0.1848, 0.8223]], "relaxed_in": "r²SCAN", "starting_structure": "a guess, made by putting other elements into another crystal's structure, with its cell estimated from like compounds, by learned potentials and a fit to DFT's volumes"}, "values": {"sites": {"Ra": {"Vzz_1e21_V_per_m2": 18.2, "asymmetry": 0.63}, "Zn": {"Vzz_1e21_V_per_m2": 5.23, "asymmetry": 0.0, "Vzz_axis": "along c", "isotope": "67Zn", "quadrupole_coupling_size_MHz": 15.4, "highest_NQR_line_MHz": 4.63}, "Ge": {"Vzz_1e21_V_per_m2": 8.55, "asymmetry": 0.72, "isotope": "73Ge", "quadrupole_coupling_size_MHz": 40.5, "highest_NQR_line_MHz": 6.46}, "O1": {"Vzz_1e21_V_per_m2": 10.0, "asymmetry": 0.47, "isotope": "17O", "quadrupole_coupling_size_MHz": 6.21, "highest_NQR_line_MHz": 1.79}, "O2": {"Vzz_1e21_V_per_m2": 10.0, "asymmetry": 0.06, "isotope": "17O", "quadrupole_coupling_size_MHz": 6.19, "highest_NQR_line_MHz": 1.86}, "O3": {"Vzz_1e21_V_per_m2": 9.17, "asymmetry": 0.48, "isotope": "17O", "quadrupole_coupling_size_MHz": 5.68, "highest_NQR_line_MHz": 1.64}}}, "ground_state": {"method": "r²SCAN", "program": "dft", "energy_above_hull_meV_per_atom": 0, "magnetic_order": "none"}, "run_times": {"this_property": ["r²SCAN single point with electric field gradients (24 atoms, 175 k-points): 34 s on 16 vCPUs (Intel Xeon)."]}}